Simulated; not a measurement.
{"property": "capture of carriers at a defect's level", "host": "β-Si₃N₄", "formula": "Si3N4", "space_group": "P6_3/m", "defect": "Si on a site of N", "symbol": "Si_N", "level": "(0/-1)", "lies_on": "site 2 of N's 2 kinds (3 Si at a mean 1.74 Å in the crystal)", "method": "Every value is calculated by DFT, and not measured, in our plane-wave PAW DFT code. Each is under its method's name: the screened hybrid HSE06; DD-r²SCAN, which is r²SCAN with a share of 1/ε∞ = 0.248 of unscreened exact exchange; the middle-range hybrid HISS; or plain r²SCAN, whose gap is too narrow. The cell has 168 sites, on r²SCAN's lattice, with one mean-value k-point and smooth cutoffs centred on 480 eV (HSE06 and HISS) and 510 eV (DD-r²SCAN and r²SCAN). Each charge's start came from a search of many sites, shapes and spins in r²SCAN and HSE06, on an earlier build. HSE06 relaxed those starts. To find two states that a downhill path joins, one charge's structure is then given the other charge and relaxed. Each method relaxed both states at those spins, and followed each along the line through the minima, with closed shells kept unpolarised. Lower electronic states were searched for at both minima's structures, and not at the other points. The points take a looser SCF tolerance than the default, which moved a test's energy by under 0.2 meV. Where the carrier leaves its orbital on the defect, the difference of the two curves is extended as a straight line. Levels have Kumagai and Oba's correction (Phys. Rev. B 89, 195205), and count from that method's own band edges. The ions beyond the cell are added, as a second vibration that a point charge displaces, to the relaxation energies, Huang–Rhys factors, light, barriers and cross-sections. Cross-sections follow Alkauskas, Yan and Van de Walle (Phys. Rev. B 90, 075202), on each method's anharmonic curves. All take HSE06's electron–phonon coupling with the bands within 26 meV of the edge, uncorrected for the cell's charge, and a point charge's Sommerfeld factor at HSE06's harmonic mean mass. That analysis is by our own code. There is no spin–orbit coupling, dispersion term, vibrational entropy or narrowing of the gap by vibrations.", "lab_check": {"result": "This kind missed most of the marks that were set before it was compared with measurements. Only its levels passed. The figures are HSE06's, mostly for Si, Ge and GaN, and no gate oxide or silicon nitride was checked.", "levels": "Passed in HSE06 and DD-r²SCAN, and missed in the other two. 55 of 57 were found, and missed by 0.13 eV on average (10% of the gap), and by up to 0.67. DD-r²SCAN's missed by 0.13, HISS's by 0.18 and r²SCAN's by 0.28. Differences within a host missed by 0.14 eV, which is 90% of their mean size, though those over 0.2 eV had the right sign in 93% of pairs. The only three in oxides (Ga₂O₃ and ZnO) were all about 0.4 eV too shallow (34 to 71% of their depth). HSE06's gaps of GaN and AlN are 8% too narrow, and the other hybrids' 5 to 16% too wide. Oxides' gaps may be further off.", "relaxation_energies": "Missed. 20 were too large by 0.17 eV on average (53% of the measured mean), as an offset and not a factor, and the other hybrids' were larger still. In GaN about 0.07 eV of that comes from how the measured ones are defined. Changes within a host were good to 28%, and those over 0.1 eV had the right sign in 96% of pairs. Ten phonon energies were 37% too low, largely as they leave out the ions beyond the cell.", "light": "Missed. All 16 energies were too low, by 0.45 eV on average (17%; DD-r²SCAN's missed by 12% and HISS's by 11%) and by up to 1.3 in ZnO, though changes over 0.2 eV within a host all had the right sign. Ten widths in GaN were within 11% on average, but their order was unreliable.", "cross_sections": "Missed badly. 30 of 44 got a value. The 16 that release under three times their relaxation energy were off by a median factor of 10, and by up to 10⁵. The other 14 were off by a median factor of about 6,000, and by up to 10¹⁰ or more, nearly all too low, as were all 7 at attractive centres.", "barriers": "Missed. The cross-sections' own had a value for only 11, which missed by 0.02 eV on average, or as much as their size. Of the 16 classical barriers on the curves, 8 were under 0.1 eV, and the rest were 0.12 to 2.3 eV. So a high barrier or a small cross-section here doesn't show that the real capture is slow."}, "known_error": "A random sample, of 69 levels of 25 defects, was repeated in HSE06 in a cell about twice as large, at one k-point. In gaps over 2 eV the levels moved by 0.3% of the gap on average, the relaxation energies by 1.5% of their mean and the barriers by 5% of theirs. In narrower gaps those were 1.3%, 7% and 27%, the last mostly in a few cases. Cross-sections typically moved under twofold, but at worst by over 10⁵ (in Ge). By the later, fuller set of those repeats, about one in nine distances between the minima, and one in seven Huang–Rhys factors, moved by 10% or more. Searching 26 crossings in all coordinates changed their barriers by about 20% of their mean, and lowered 5 by over 0.1 eV. In a small cell, VASP's HSE06 repeated 172 sums of the two relaxation energies to 0.3% of their mean in the wider gaps, and to 0.5% in the narrower. In one more it ended in another electronic state, and was 55% higher. A barrier that rests on an extended curve is rough. Searching 61 defects again, with three times the random moves, found a lower state at 7 of their 183 stable charges (4%).", "definitions": "Q is the mass-weighted distance along the straight line from the higher charge's minimum (x = 0) to the lower's (x = 1). A charge's relaxation energy is its energy at the other's structure above its own minimum. Its phonon energy is from the cell's curvature along Q about that minimum, and its Huang–Rhys factor counts the phonons in its relaxation. A barrier on the curves is the least classical energy at which the two states meet, with the carrier at its band's edge. Tunnelling or a crossing off the line can make a real activation energy far lower, and a repulsive centre's field adds to it. Marcus's is (released − λ)²/4λ, for the mean relaxation energy λ, where the two are within twofold. A capture is inverted if it releases more than the final charge's relaxation energy. Light's energies are vertical ones, between the level and that band's edge. They're given where they lie in the gap and both charges keep the carrier on the defect, and don't show that it glows. A width is at half height, for a Gaussian. It takes one vibration along the line for all those in the cell, and so is narrower than they would give wherever soft and stiff ones both take part. A cross-section is for direct capture by many phonons alone, into one final structure, and is the coefficient over √(3kT/m), with the density-of-states mass. It leaves out capture through excited or hydrogen-like states, other vibrations, Auger capture and light, so a real one can be far larger. The carrier is taken to be in its band, though many oxides trap holes by themselves. A host's atom between the sites, with an empty site beside it, has sometimes just swung aside by about 1 Å, with its bonds whole. A small v is a vacancy.", "notes_with_values_in_HSE06_unless_they_name_another_method": ["Some of these results are doubtful; see the notes after them."], "band_gap_eV": {"HSE06": 5.77, "DD-r²SCAN": 6.95, "HISS": 6.62, "r²SCAN": 4.99}, "level_above_valence_band_eV": {"HSE06": 2.48, "DD-r²SCAN": 3.19, "HISS": 3.19, "r²SCAN": 1.89}, "distance_between_the_minima_u½Å": {"HSE06": 3.63, "DD-r²SCAN": 3.49, "HISS": 3.45, "r²SCAN": 3.51}, "longest_move_of_an_atom_Å": {"HSE06": 0.57, "DD-r²SCAN": 0.55, "HISS": 0.55, "r²SCAN": 0.55}, "part_of_each_relaxation_energy_from_ions_beyond_the_cell_eV": 0.21, "states": [{"charge": 0, "net_spin_μB": 1, "structure_in_HSE06": "One Si lies 0.54 Å from a 3-fold site of N, with 3 Si at 2.12 to 2.13 Å.", "relaxation_energy_eV": {"HSE06": 1.02, "DD-r²SCAN": 1.05, "HISS": 1.07, "r²SCAN": 0.96}, "phonon_energy_meV": {"HSE06": 24, "DD-r²SCAN": 25, "HISS": 25, "r²SCAN": 24}, "Huang_Rhys_factor": {"HSE06": 36.0, "DD-r²SCAN": 35.0, "HISS": 36.0, "r²SCAN": 33.0}}, {"charge": -1, "net_spin_μB": 0, "structure_in_HSE06": "One Si lies between the sites, with 3 Si at 2.13 to 2.17 Å. A 3-fold site of N is empty, 1.09 Å from the Si.", "relaxation_energy_eV": {"HSE06": 1.17, "DD-r²SCAN": 1.16, "HISS": 1.16, "r²SCAN": 1.12}, "phonon_energy_meV": {"HSE06": 28, "DD-r²SCAN": 28, "HISS": 29, "r²SCAN": 28}, "Huang_Rhys_factor": {"HSE06": 37.0, "DD-r²SCAN": 35.0, "HISS": 35.0, "r²SCAN": 35.0}}], "electron_capture": {"reaction": "Si_N(0) + e⁻ → Si_N(-1)", "centre": "neutral", "energy_released_eV": {"HSE06": 3.28, "DD-r²SCAN": 3.76, "HISS": 3.43, "r²SCAN": 3.1}, "barrier_on_the_curves_eV": {"DD-r²SCAN": "not found, as too few points count"}, "Marcus's_barrier_eV": {"HSE06": 1.09, "DD-r²SCAN": 1.61, "HISS": 1.21, "r²SCAN": 1.02}, "emitted_light_eV": {"HSE06": 2.11, "DD-r²SCAN": 2.6, "HISS": 2.28, "r²SCAN": 1.98}, "its_width_at_0_K_eV": {"HSE06": 0.52, "DD-r²SCAN": 0.52, "HISS": 0.52, "r²SCAN": 0.51}, "absorbed_light_that_frees_the_carrier_eV": {"HSE06": 4.31, "DD-r²SCAN": 4.81, "HISS": 4.5, "r²SCAN": 4.06}, "direct_multiphonon_cross_section_at_300_K_cm²": {"HSE06": 8.2e-24, "HISS": "under 1e-24", "r²SCAN": 6.6e-23}, "in_HSE06": {"coupling_eV_per_u½Å": 0.015, "coupling_taken_at": "Si_N(-1)", "Sommerfeld_factor_at_300_K": 1.0, "coefficient_at_300_K_cm³_per_s": 1.1e-16, "cross_section_cm²": {"150 K": 1.3e-24, "450 K": 5.4e-23}, "its_activation_energy_near_300_K_eV": 0.1}}, "hole_capture": {"reaction": "Si_N(-1) + h⁺ → Si_N(0)", "centre": "attractive", "energy_released_eV": {"HSE06": 2.48, "DD-r²SCAN": 3.19, "HISS": 3.19, "r²SCAN": 1.89}, "barrier_rests_on_an_extended_curve_in": "HSE06, DD-r²SCAN, HISS and r²SCAN", "Marcus's_barrier_eV": {"HSE06": 0.44, "DD-r²SCAN": 0.99, "HISS": 0.97, "r²SCAN": 0.17}, "emitted_light_eV": {"HSE06": 1.46, "DD-r²SCAN": 2.14, "HISS": 2.12, "r²SCAN": 0.93}, "its_width_at_0_K_eV": {"HSE06": 0.48, "DD-r²SCAN": 0.5, "HISS": 0.5, "r²SCAN": 0.47}, "absorbed_light_that_frees_the_carrier_eV": {"HSE06": 3.66, "DD-r²SCAN": 4.35, "HISS": 4.35, "r²SCAN": 3.01}, "doubts_on_the_cross_section": "With the coupling at Si_N(-1) instead, HSE06 gives 3.3e-20 cm². An attractive centre often captures much faster through its hydrogen-like states.", "direct_multiphonon_cross_section_at_300_K_cm²": {"HSE06": 5.1e-19, "DD-r²SCAN": 3.1e-23, "HISS": 2.7e-23, "r²SCAN": 2.7e-16}, "its_range_among_the_hybrids_in_decades": 4.3, "in_HSE06": {"coupling_eV_per_u½Å": 0.012, "coupling_taken_at": "Si_N(0)", "Sommerfeld_factor_at_300_K": 21.0, "coefficient_at_300_K_cm³_per_s": 5.9e-12, "cross_section_cm²": {"150 K": 3e-19, "450 K": 1.2e-18}, "its_activation_energy_near_300_K_eV": 0.04}}, "agreement_between_methods": {"the_level_lies": {"in the gap's lower half": "HSE06, DD-r²SCAN, HISS and r²SCAN"}, "the_lower_barrier_on_the_curves_is": {"the hole's": "HSE06 and r²SCAN", "neither, within 0.05 eV or both too high": "HISS"}, "the_electron's_capture_is": {"inverted": "HSE06, DD-r²SCAN, HISS and r²SCAN"}, "the_hole's_capture_is": {"inverted": "HSE06, DD-r²SCAN, HISS and r²SCAN"}, "range_of_λ_among_the_hybrids_as_percent_of_its_mean": 1}, "atoms_in_HSE06": {"orbital_that_takes_the_carrier": "By Löwdin's projections at x = 0.4 and one k-point, which can make like atoms differ, it has 70% on Si1 (mostly p), and 1% on the half of the atoms that is furthest from the defect.", "bonds_and_near_distances_that_change_most_Å_from_0_to_-1": ["Si4–Si1 2.131 → 2.173", "Si3–Si1 2.131 → 2.173", "Si4–N4 1.721 → 1.753", "Si3–N3 1.722 → 1.753", "Si3–N2 1.747 → 1.774", "Si4–N1 1.747 → 1.774"], "columns": "atom | place at x = 0, in Å from the defect's middle | move to x = 1, in Å | moments at x = 0 and 1, in μB", "nearest_atoms": ["Si1 | 0.00 0.00 0.00 | 0.57 0.04 0.00 | 0.55 0.00", "Si2 | -0.36 -2.09 0.00 | 0.00 0.21 0.00 | 0.05 0.00", "Si3 | -0.54 1.22 -1.66 | 0.05 -0.07 0.12 | 0.05 0.00", "Si4 | -0.54 1.22 1.66 | 0.05 -0.07 -0.12 | 0.05 0.00", "N1 | 0.84 2.28 1.52 | -0.04 0.09 0.01 | 0.03 0.00", "N2 | 0.84 2.28 -1.53 | -0.04 0.09 -0.01 | 0.03 0.00", "N3 | -1.96 2.19 -1.52 | 0.02 -0.04 0.03 | 0.01 0.00", "N4 | -1.96 2.19 1.52 | 0.02 -0.04 -0.03 | 0.01 0.00"]}, "curves_in_HSE06": {"columns": "x | Q in u½Å | the cell's energy in eV above its own minimum, of Si_N(0) | of Si_N(-1). Brackets mark a point that the curve leaves out, as one charge's electrons are changing their state there or before it, and a dash one that wasn't obtained.", "points": ["-1.48 | -5.36 | 2.633 | (5.415)", "-1.13 | -4.09 | 1.426 | 3.986", "-0.78 | -2.82 | 0.630 | 2.815", "-0.41 | -1.48 | 0.159 | 1.813", "0.00 | 0.00 | 0.000 | 0.968", "0.20 | 0.73 | 0.034 | 0.643", "0.40 | 1.45 | 0.134 | 0.377", "0.60 | 2.18 | 0.297 | 0.175", "0.80 | 2.90 | 0.524 | 0.046", "1.00 | 3.63 | 0.816 | 0.000", "1.35 | 4.91 | (1.361) | 0.161", "1.67 | 6.07 | – | 0.616", "2.00 | 7.25 | – | 1.401", "2.35 | 8.52 | – | 2.583"]}, "host_crystal": {"primitive_cell_Å": ["0.0000 0.0000 -2.9061", "3.8027 -6.5865 0.0000", "-7.6055 0.0000 0.0000"], "supercell_matrix": [[0, 2, 1], [0, 1, -1], [-4, -1, 0]], "nearest_image_Å": 13.2, "means_over_directions_in_r²SCAN": {"optical_permittivity": 4.02, "static_permittivity": 7.75, "mean_longitudinal_optical_phonon_meV": 130}, "masses_of_one_band_and_valley_in_HSE06": {"electron": {"density_of_states": 0.71, "harmonic_mean": 0.47}, "hole": {"density_of_states": 1.0, "harmonic_mean": 0.96}}}, "notes_on_the_results": {"notes_with_values_in_HSE06_unless_they_name_another_method": ["This Si_N(0) lies 0.30 eV above the lowest that was found at that charge, which lies on site 1 of N's 2 kinds (3 Si at a mean 1.73 Å in the crystal). The level between the two charges' lowest states, which needs a change of site, is at 2.79 eV from the valence band's edge.", "Si_N(0) is never the lowest charge (a negative U), by at least 0.44 eV: +1 and -1 are equal at 3.23 eV from the valence band's edge, though their lowest states and its own aren't all on one kind of site."]}, "run_times": ["HSE06 relaxation and search for lower electronic states in our DFT code, 2 runs (168 atoms): 159 to 467 s each on 32 vCPUs (AMD EPYC, Intel Xeon).", "HSE06 relaxation and search for lower electronic states in our DFT code, 2 runs (168 atoms): 16 to 21 s each on one H100.", "HSE06 in our DFT code: both charges' relaxations, the points of both curves, and the searches for lower electronic states (168 atoms): 111 s on one H100.", "HSE06 relaxation of the perfect supercell, and band edges in the primitive cell, in our DFT code (168 atoms): 27 s on one H200.", "HSE06 electron–phonon couplings with the band edges in our DFT code (168 atoms): 100 s on one H100.", "DD-r²SCAN in our DFT code: both charges' relaxations, the points of both curves, and the searches for lower electronic states (168 atoms): 137 s on one H100.", "DD-r²SCAN relaxation of the perfect supercell, and band edges in the primitive cell, in our DFT code (168 atoms): 17 s on one H200.", "HISS in our DFT code: both charges' relaxations, the points of both curves, and the searches for lower electronic states (168 atoms): 265 s on one H100.", "HISS relaxation of the perfect supercell, and band edges in the primitive cell, in our DFT code (168 atoms): 37 s on one H200.", "r²SCAN in our DFT code: both charges' relaxations, the points of both curves, and the searches for lower electronic states (168 atoms): 474 s on 32 vCPUs (AMD EPYC 9755).", "r²SCAN relaxation of the perfect supercell, and band edges in the primitive cell, in our DFT code (168 atoms): 12 s on 32 vCPUs (AMD EPYC)."]}